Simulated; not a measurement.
{"material": "NaTaO₃/NaTa₀.₅Nb₀.₅O₃ on SrTiO₃(001)", "family": "junctions of perovskite oxides", "design": {"substrate": "SrTiO3", "face": "001", "first": "NaTaO3", "second": "NaTa0.5Nb0.5O3"}, "junction": "NaTaO₃/NaTa₀.₅Nb₀.₅O₃ on SrTiO₃(001)", "structure": "perovskite", "substrate": "SrTiO₃", "face": "(001)", "method": {"program": "dft", "version": "0.2.0 for most permittivities and relaxations of superlattices", "settings": "PAW at 520 eV. Each layer is relaxed in r²SCAN as a strained bulk crystal. Its band edges are those of a dielectric-dependent hybrid, which is PBE0 with its share of exact exchange set once to the inverse of the layer's electronic permittivity in r²SCAN. r²SCAN adds the shifts from a finer k-mesh and from spin–orbit coupling. The potentials at the atoms of an r²SCAN superlattice line up the two layers, whose middles are held while the interfaces relax, and the barriers are the mean of its two interfaces'."}, "check_against_measurements": {"summary": "The barrier for holes was compared with five measured junctions (Schafranek et al., 2011; Treske et al., 2015; Baniecki et al., 2017; Kim et al., 2019; Hoffmann et al., 2026), which are too few for a verdict. Two of the five are photoemission values that their authors think 0.3 and 0.4 eV too small, and two more junctions were left out since laboratories disagree. Its mean error was 0.58 eV in a value, more than the measured values' mean size of 0.34 eV, and 0.43 eV in a change between two junctions, which beats predicting no change (0.73 eV) only through one of the five. Two barriers calculated as 1.1 eV were measured as 0.16 and 0.30 eV, and one calculated as −0.54 eV as 0.15 eV. HSE06, which hadn't been chosen beforehand, did better on the same five, with 0.37 eV in a value and 0.16 eV in a change. The barrier for electrons did worse than predicting no change, with a mean error of 1.2 eV on six junctions, whose values were derived from valence offsets and gaps, or from tunnelling fits that their authors call underestimates (Kim et al., 2017 and 2019; Cho et al., 2021). Alloys and the gaps are unchecked.", "properties": {"barrier for holes": {"bar": "missed, with too few cases, an error in a change of 0.43 eV, against a bar of 0.35 and 0.73 for predicting no change, and an error in a value of 0.58 eV, against a bar of 0.17", "least_change_taken_as_resolved": "0.75 eV"}}, "failed": {"barrier for electrons": "an error in a change of 0.83 eV, against a bar of 0.13 and 0.27 for predicting no change"}}, "warnings": "An alloy is one small ordered cell, the interfaces are undoped, and the atoms don't vibrate. Whether a layer could be grown, or would relax its strain, separate or take another structure, is untested. Each bulk layer keeps a centre of inversion, so a ferroelectric is calculated unpolarised. The superlattice's free planes can polarise. In five junctions with a titanate, barring their moves in the plane changed the r²SCAN line-up by up to 0.05 eV. Relaxed in the DFT code's r²SCAN, eleven alloys' lattice constants lay from 0.1% below to 0.8% above the interpolated ones, so an alloy's strains can be out by that much. Two B cations in equal amounts are in rock-salt order, whose gap may be far from a random alloy's. The layers share an AO plane at one interface and a BO₂ plane at the other, and the barriers are the mean of the two. Those planes leave no charge even where the cations' valences differ, so any electron gas is left out.", "definitions": "The barrier for electrons is the second layer's conduction edge less the first's, and that for holes is the first's valence edge less the second's. Of the four methods, the last is the result, and the only one that the check against measurements speaks of. The substrate only sets the lattice in the plane. Strain is positive under tension, against a lattice that in an alloy is interpolated linearly between calculated ones.", "barriers_from_the_first_layer_into_the_second_eV": {"r²SCAN": {"electrons": -0.397, "holes": -0.014}, "HSE06": {"electrons": -0.436, "holes": -0.012}, "dielectric-dependent hybrid": {"electrons": -0.478, "holes": -0.113}, "that hybrid with spin–orbit coupling": {"electrons": -0.421, "holes": -0.116}}, "calculated_alignment": "straddling (type I)", "layers": [{"material": "NaTaO₃", "is_an_ordered_model_of_an_alloy": false, "strains_along_the_cell_vectors_in_the_plane_percent": [0.62, 0.62], "principal_strains_in_the_plane_percent": [0.62, 0.62], "strain_along_the_growth_percent": -0.06, "mean_bonds_A": {"Ta–O": 1.984}, "mean_B_O_B_angles_degrees": {"in the plane": 158.7, "across the plane": 157.6}, "electronic_permittivity_r2scan": 4.75, "share_of_exact_exchange": 0.211, "orbitals_of_the_edges_r2scan": {"valence": {"O 2p": 0.993}, "conduction": {"O 2p": 0.014, "Ta 5d": 0.986}}, "gap_eV": {"r²SCAN": 3.165, "HSE06": 4.148, "dielectric-dependent hybrid": 4.553, "that hybrid with spin–orbit coupling": 4.452}, "structure_before_relaxing_A": {"symbols": ["O", "O", "O", "O", "O", "O", "O", "O", "O", "O", "O", "O", "Ta", "Ta", "Ta", "Ta", "Na", "Na", "Na", "Na"], "cell": [[5.524, 0.0, 0.0], [0.0, 5.524, 0.0], [0.0, 0.0, 7.736289]], "positions": [[1.2429, 1.5191, -0.193383], [4.0049, 1.2429, 0.193383], [1.5191, 4.2811, -0.193383], [4.2811, 4.0049, 0.193383], [0.276234, 0.0, 1.934072], [2.485766, 2.762, 1.934072], [1.2429, 1.5191, 4.061527], [4.0049, 1.2429, 3.674761], [1.5191, 4.2811, 4.061527], [4.2811, 4.0049, 3.674761], [-0.276234, 0.0, 5.802216], [3.038234, 2.762, 5.802216], [0.0, 0.0, 0.0], [2.762, 2.762, 0.0], [0.0, 0.0, 3.868144], [2.762, 2.762, 3.868144], [2.762, 0.0, 1.934072], [0.0, 2.762, 1.934072], [2.762, 0.0, 5.802216], [0.0, 2.762, 5.802216]]}, "structure_after_relaxing_A": {"symbols": ["O", "O", "O", "O", "O", "O", "O", "O", "O", "O", "O", "O", "Ta", "Ta", "Ta", "Ta", "Na", "Na", "Na", "Na"], "cell": [[5.524, 0.0, 0.0], [0.0, 5.524, 0.0], [0.0, 0.0, 7.760217]], "positions": [[1.204579, 1.555827, 7.489258], [3.966579, 1.206173, 0.270959], [1.557421, 4.317827, 7.489258], [4.319421, 3.968173, 0.270959], [0.378922, 0.065236, 1.940054], [2.383078, 2.827236, 1.940054], [1.204579, 1.555827, 4.151068], [3.966579, 1.206173, 3.609149], [1.557421, 4.317827, 4.151068], [4.319421, 3.968173, 3.609149], [5.145078, -0.065236, 5.820163], [3.140922, 2.696764, 5.820163], [0.0, 0.0, 0.0], [2.762, 2.762, 0.0], [0.0, 0.0, 3.880108], [2.762, 2.762, 3.880108], [2.784828, -0.115817, 1.940054], [-0.022828, 2.646183, 1.940054], [2.739172, 0.115817, 5.820163], [0.022828, 2.877817, 5.820163]]}}, {"material": "NaTa₀.₅Nb₀.₅O₃", "is_an_ordered_model_of_an_alloy": true, "strains_along_the_cell_vectors_in_the_plane_percent": [0.6, 0.6], "principal_strains_in_the_plane_percent": [0.6, 0.6], "strain_along_the_growth_percent": -0.07, "mean_bonds_A": {"Ta–O": 1.984, "Nb–O": 1.987}, "mean_B_O_B_angles_degrees": {"in the plane": 158.3, "across the plane": 157.3}, "electronic_permittivity_r2scan": 5.15, "share_of_exact_exchange": 0.194, "orbitals_of_the_edges_r2scan": {"valence": {"O 2p": 0.995}, "conduction": {"O 2p": 0.02, "Ta 5d": 0.408, "Nb 4d": 0.57}}, "gap_eV": {"r²SCAN": 2.754, "HSE06": 3.7, "dielectric-dependent hybrid": 3.961, "that hybrid with spin–orbit coupling": 3.915}, "structure_before_relaxing_A": {"symbols": ["O", "O", "O", "O", "O", "O", "O", "O", "O", "O", "O", "O", "Ta", "Nb", "Nb", "Ta", "Na", "Na", "Na", "Na"], "cell": [[5.524, 0.0, 0.0], [0.0, 5.524, 0.0], [0.0, 0.0, 7.738131]], "positions": [[1.2429, 1.5191, -0.193439], [4.0049, 1.2429, 0.193439], [1.5191, 4.2811, -0.193439], [4.2811, 4.0049, 0.193439], [0.27622, 0.0, 1.934533], [2.48578, 2.762, 1.934533], [1.2429, 1.5191, 4.062505], [4.0049, 1.2429, 3.675626], [1.5191, 4.2811, 4.062505], [4.2811, 4.0049, 3.675626], [-0.27622, 0.0, 5.803598], [3.03822, 2.762, 5.803598], [0.0, 0.0, 0.0], [2.762, 2.762, 0.0], [0.0, 0.0, 3.869065], [2.762, 2.762, 3.869065], [2.762, 0.0, 1.934533], [0.0, 2.762, 1.934533], [2.762, 0.0, 5.803598], [0.0, 2.762, 5.803598]]}, "structure_after_relaxing_A": {"symbols": ["O", "O", "O", "O", "O", "O", "O", "O", "O", "O", "O", "O", "Ta", "Nb", "Nb", "Ta", "Na", "Na", "Na", "Na"], "cell": [[5.524, 0.0, 0.0], [0.0, 5.524, 0.0], [-0.000141, 0.0, 7.760683]], "positions": [[1.198855, 1.559015, 7.485349], [3.963545, 1.201463, 0.275245], [1.560313, 4.322537, 7.485438], [4.325003, 3.964985, 0.275334], [0.384017, 0.068338, 1.939615], [2.377912, 2.830338, 1.940726], [1.201475, 1.560537, 4.155586], [3.960926, 1.202985, 3.605008], [1.562933, 4.321015, 4.155675], [4.322384, 3.963463, 3.605096], [5.139841, -0.068338, 5.821067], [3.145947, 2.693662, 5.819957], [0.0, -0.0, -0.0], [2.762, 2.762, -0.0], [-7.1e-05, -0.0, 3.880341], [2.761929, 2.762, 3.880341], [2.786812, -0.121622, 1.940278], [-0.024882, 2.640378, 1.940064], [2.737047, 0.121622, 5.820405], [0.024741, 2.883622, 5.820619]]}}], "superlattice": {"thicknesses_A": {"NaTa₀.₅Nb₀.₅O₃": 21.3, "NaTaO₃": 25.2}, "atoms_held": [1, 3, 6, 8, 11, 14, 17, 20, 23, 26, 29, 31, 34, 36, 39, 42, 45, 48, 51, 53, 56, 59, 63, 66, 70, 73, 76, 79, 82, 85, 89, 92, 95, 98, 102, 105, 108, 111, 115, 118], "structure_before_relaxing_A": {"symbols": ["O", "O", "O", "O", "O", "O", "O", "O", "O", "O", "O", "O", "O", "O", "O", "O", "O", "O", "O", "O", "O", "O", "O", "O", "O", "O", "O", "O", "O", "O", "O", "O", "O", "Ta", "Ta", "Ta", "Nb", "Nb", "Nb", "Nb", "Nb", "Ta", "Ta", "Ta", "Na", "Na", "Na", "Na", "Na", "Na", "Na", "Na", "Na", "Na", "Na", "O", "O", "O", "O", "O", "O", "O", "O", "O", "O", "O", "O", "O", "O", "O", "O", "O", "O", "O", "O", "O", "O", "O", "O", "O", "O", "O", "O", "O", "O", "O", "O", "O", "O", "O", "O", "O", "O", "O", "Ta", "Ta", "Ta", "Ta", "Ta", "Ta", "Ta", "Ta", "Ta", "Ta", "Ta", "Ta", "Ta", "Na", "Na", "Na", "Na", "Na", "Na", "Na", "Na", "Na", "Na", "Na", "Na", "Na"], "cell": [[5.524, 0.0, 0.0], [0.0, 5.524, 0.0], [-0.000388, 0.0, 46.562584]], "positions": [[1.198608, 1.559015, 46.28725], [1.198855, 1.559015, 7.485349], [1.198714, 1.559015, 15.246032], [3.963404, 1.201463, 8.035928], [3.963263, 1.201463, 15.796611], [1.560066, 4.322537, 46.287339], [1.560313, 4.322537, 7.485438], [1.560172, 4.322537, 15.246121], [4.324862, 3.964985, 8.036017], [4.324721, 3.964985, 15.7967], [0.384017, 0.068338, 1.939615], [0.383876, 0.068338, 9.700298], [0.383735, 0.068338, 17.460981], [2.377912, 2.830338, 1.940726], [2.377771, 2.830338, 9.701409], [2.37763, 2.830338, 17.462092], [1.201475, 1.560537, 4.155586], [1.201334, 1.560537, 11.916269], [1.201193, 1.560537, 19.676952], [3.960926, 1.202985, 3.605008], [3.960785, 1.202985, 11.365691], [3.960644, 1.202985, 19.126374], [1.562933, 4.321015, 4.155675], [1.562792, 4.321015, 11.916358], [1.562651, 4.321015, 19.677041], [4.322384, 3.963463, 3.605096], [4.322243, 3.963463, 11.365779], [4.322102, 3.963463, 19.126462], [5.139841, 5.455662, 5.821067], [5.1397, 5.455662, 13.58175], [3.145947, 2.693662, 5.819957], [3.145806, 2.693662, 13.58064], [3.145665, 2.693662, 21.341323], [0.0, 0.0, 0.0], [5.523859, 0.0, 7.760683], [5.523718, 0.0, 15.521366], [2.761859, 2.762, 7.760683], [2.761718, 2.762, 15.521366], [5.523929, 0.0, 3.880341], [5.523788, 0.0, 11.641024], [5.523647, 0.0, 19.401707], [2.761929, 2.762, 3.880341], [2.761788, 2.762, 11.641024], [2.761647, 2.762, 19.401707], [2.786812, 5.402378, 1.940278], [2.786671, 5.402378, 9.700961], [2.78653, 5.402378, 17.461644], [5.499118, 2.640378, 1.940064], [5.498977, 2.640378, 9.700747], [5.498836, 2.640378, 17.46143], [2.737047, 0.121622, 5.820405], [2.736906, 0.121622, 13.581088], [0.024741, 2.883622, 5.820619], [0.0246, 2.883622, 13.581302], [0.024459, 2.883622, 21.341985], [1.204191, 1.555827, 23.010974], [1.204191, 1.555827, 30.771191], [1.204191, 1.555827, 38.531408], [3.966191, 1.206173, 23.552892], [3.966191, 1.206173, 31.313109], [3.966191, 1.206173, 39.073326], [3.966579, 1.206173, 0.270959], [1.557033, 4.317827, 23.010974], [1.557033, 4.317827, 30.771191], [1.557033, 4.317827, 38.531408], [4.319033, 3.968173, 23.552892], [4.319033, 3.968173, 31.313109], [4.319033, 3.968173, 39.073326], [4.319421, 3.968173, 0.270959], [0.378534, 0.065236, 25.221987], [0.378534, 0.065236, 32.982204], [0.378534, 0.065236, 40.742421], [2.38269, 2.827236, 25.221987], [2.38269, 2.827236, 32.982204], [2.38269, 2.827236, 40.742421], [1.204191, 1.555827, 27.433001], [1.204191, 1.555827, 35.193218], [1.204191, 1.555827, 42.953435], [3.966191, 1.206173, 26.891082], [3.966191, 1.206173, 34.651299], [3.966191, 1.206173, 42.411516], [1.557033, 4.317827, 27.433001], [1.557033, 4.317827, 35.193218], [1.557033, 4.317827, 42.953435], [4.319033, 3.968173, 26.891082], [4.319033, 3.968173, 34.651299], [4.319033, 3.968173, 42.411516], [5.14469, 5.458764, 21.341879], [5.14469, 5.458764, 29.102096], [5.14469, 5.458764, 36.862313], [5.14469, 5.458764, 44.62253], [3.140534, 2.696764, 29.102096], [3.140534, 2.696764, 36.862313], [3.140534, 2.696764, 44.62253], [5.523612, 0.0, 23.281933], [5.523612, 0.0, 31.04215], [5.523612, 0.0, 38.802367], [2.761612, 2.762, 23.281933], [2.761612, 2.762, 31.04215], [2.761612, 2.762, 38.802367], [2.762, 2.762, 0.0], [5.523612, 0.0, 27.162041], [5.523612, 0.0, 34.922258], [5.523612, 0.0, 42.682475], [2.761612, 2.762, 27.162041], [2.761612, 2.762, 34.922258], [2.761612, 2.762, 42.682475], [2.78444, 5.408183, 25.221987], [2.78444, 5.408183, 32.982204], [2.78444, 5.408183, 40.742421], [5.500784, 2.646183, 25.221987], [5.500784, 2.646183, 32.982204], [5.500784, 2.646183, 40.742421], [2.738784, 0.115817, 21.341879], [2.738784, 0.115817, 29.102096], [2.738784, 0.115817, 36.862313], [2.738784, 0.115817, 44.62253], [0.02244, 2.877817, 29.102096], [0.02244, 2.877817, 36.862313], [0.02244, 2.877817, 44.62253]]}, "structure_after_relaxing_A": {"symbols": ["O", "O", "O", "O", "O", "O", "O", "O", "O", "O", "O", "O", "O", "O", "O", "O", "O", "O", "O", "O", "O", "O", "O", "O", "O", "O", "O", "O", "O", "O", "O", "O", "O", "Ta", "Ta", "Ta", "Nb", "Nb", "Nb", "Nb", "Nb", "Ta", "Ta", "Ta", "Na", "Na", "Na", "Na", "Na", "Na", "Na", "Na", "Na", "Na", "Na", "O", "O", "O", "O", "O", "O", "O", "O", "O", "O", "O", "O", "O", "O", "O", "O", "O", "O", "O", "O", "O", "O", "O", "O", "O", "O", "O", "O", "O", "O", "O", "O", "O", "O", "O", "O", "O", "O", "O", "Ta", "Ta", "Ta", "Ta", "Ta", "Ta", "Ta", "Ta", "Ta", "Ta", "Ta", "Ta", "Ta", "Na", "Na", "Na", "Na", "Na", "Na", "Na", "Na", "Na", "Na", "Na", "Na", "Na"], "cell": [[5.524, 0.0, 0.0], [0.0, 5.524, 0.0], [-0.000388, 0.0, 46.562584]], "positions": [[1.201724, 1.558451, 46.289313], [1.198855, 1.559015, 7.485349], [1.198708, 1.559086, 15.245903], [3.963404, 1.201463, 8.035928], [3.963174, 1.200953, 15.796858], [1.558654, 4.320197, 46.28923], [1.560313, 4.322537, 7.485438], [1.560709, 4.322467, 15.246025], [4.324862, 3.964985, 8.036017], [4.325284, 3.964405, 15.796994], [0.381466, 0.067358, 1.93873], [0.383876, 0.068338, 9.700298], [0.383967, 0.067946, 17.460815], [2.379243, 2.829659, 1.939203], [2.377771, 2.830338, 9.701409], [2.378716, 2.829787, 17.462701], [1.200828, 1.560945, 4.154704], [1.201334, 1.560537, 11.916269], [1.200612, 1.560715, 19.675403], [3.960569, 1.202943, 3.605904], [3.960785, 1.202985, 11.365691], [3.960175, 1.202084, 19.127281], [1.563012, 4.321493, 4.154869], [1.562792, 4.321015, 11.916358], [1.562738, 4.320763, 19.675985], [4.322511, 3.963314, 3.605997], [4.322243, 3.963463, 11.365779], [4.322522, 3.962839, 19.127817], [5.140053, 5.456019, 5.821022], [5.1397, 5.455662, 13.58175], [3.145, 2.694067, 5.819253], [3.145806, 2.693662, 13.58064], [3.14388, 2.694859, 21.342634], [0.00052, 0.000286, -0.001098], [5.523859, 0.0, 7.760683], [5.523957, -0.000238, 15.521456], [2.761859, 2.762, 7.760683], [2.761983, 2.761739, 15.521618], [5.523615, 5.8e-05, 3.880383], [5.523788, 0.0, 11.641024], [5.52376, -9.6e-05, 19.401586], [2.761482, 2.762187, 3.879661], [2.761788, 2.762, 11.641024], [2.761611, 2.761345, 19.402427], [2.785735, 5.403762, 1.942835], [2.786671, 5.402378, 9.700961], [2.786501, 5.40186, 17.461736], [5.500173, 2.640884, 1.942593], [5.498977, 2.640378, 9.700747], [5.499555, 2.640007, 17.461944], [2.737123, 0.121792, 5.820474], [2.736906, 0.121622, 13.581088], [0.024173, 2.883719, 5.820561], [0.0246, 2.883622, 13.581302], [0.023003, 2.882241, 21.33872], [1.203727, 1.556214, 23.00936], [1.204191, 1.555827, 30.771191], [1.20381, 1.55581, 38.530992], [3.965953, 1.205936, 23.554999], [3.966191, 1.206173, 31.313109], [3.965776, 1.205569, 39.073558], [3.965792, 1.206719, 0.272514], [1.557059, 4.31774, 23.008856], [1.557033, 4.317827, 30.771191], [1.557336, 4.317823, 38.531012], [4.319158, 3.968135, 23.554484], [4.319033, 3.968173, 31.313109], [4.319323, 3.967583, 39.073578], [4.31919, 3.968528, 0.272477], [0.379771, 0.065251, 25.222708], [0.378534, 0.065236, 32.982204], [0.378485, 0.064777, 40.742332], [2.382692, 2.827115, 25.221859], [2.38269, 2.827236, 32.982204], [2.382513, 2.826759, 40.742368], [1.204104, 1.556143, 27.433633], [1.204191, 1.555827, 35.193218], [1.203881, 1.555431, 42.953714], [3.966146, 1.205935, 26.890818], [3.966191, 1.206173, 34.651299], [3.965751, 1.205623, 42.411019], [1.55763, 4.31804, 27.433587], [1.557033, 4.317827, 35.193218], [1.556962, 4.317379, 42.953729], [4.319561, 3.96792, 26.890791], [4.319033, 3.968173, 34.651299], [4.319004, 3.96745, 42.41101], [5.142704, 5.45741, 21.343202], [5.144714, 5.458788, 29.102145], [5.14469, 5.458764, 36.862313], [5.143611, 5.458442, 44.621861], [3.140671, 2.696839, 29.102097], [3.140534, 2.696764, 36.862313], [3.140655, 2.696457, 44.622936], [5.523549, 0.000295, 23.282737], [5.523612, 0.0, 31.04215], [5.523589, -0.000297, 38.802403], [2.761696, 2.761766, 23.281899], [2.761612, 2.762, 31.04215], [2.761537, 2.761703, 38.802398], [2.761817, 2.762177, -0.000226], [5.523887, -6e-06, 27.162391], [5.523612, 0.0, 34.922258], [5.523368, -0.000498, 42.682401], [2.761843, 2.761974, 27.162191], [2.761612, 2.762, 34.922258], [2.761389, 2.761521, 42.682484], [2.78521, 5.407453, 25.222566], [2.78444, 5.408183, 32.982204], [2.7846, 5.407451, 40.742448], [5.500574, 2.645614, 25.222327], [5.500784, 2.646183, 32.982204], [5.50032, 2.645358, 40.742472], [2.737107, 0.117682, 21.338683], [2.738594, 0.116129, 29.102501], [2.738784, 0.115817, 36.862313], [2.737555, 0.115464, 44.622555], [0.022873, 2.878149, 29.102509], [0.02244, 2.877817, 36.862313], [0.023158, 2.877552, 44.622607]]}}, "run_times": ["r²SCAN relaxation of a strained layer in the DFT code, 4 runs (20 atoms): 19 to 112 s each on 16 vCPUs (AMD EPYC, Intel Xeon).", "r²SCAN bands and permittivity of a strained layer in the DFT code, 2 runs (20 atoms): 45 to 116 s each on 16 vCPUs (AMD EPYC, Intel Xeon).", "r²SCAN, HSE06, dielectric-dependent hybrid and spin–orbit levels of a strained layer in the DFT code, 2 runs (20 atoms): 133 to 139 s each on 16 vCPUs (AMD EPYC, Intel Xeon).", "r²SCAN relaxation of the superlattice (120 atoms): 102 s on 16 vCPUs (AMD EPYC)."]}